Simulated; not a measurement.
{"formula": "CuC5O2N2H3Br", "space_group": "Pmc2_1", "property": "orbital make-up of the electronic states", "method": {"name": "r²SCAN+rVV10, with Löwdin's projections of the states", "program": "our DFT code", "known_error": "In our tests on 61 crystals, our DFT code and VASP agreed within 0.05 eV on a centre and 1 point on a share nine times in ten, but another choice of orbitals often changes a share by 10 to 60% of itself, and typically moves a centre by 0.1 eV, or by 0.3 for an early metal's d and 0.7 for a metal's p."}, "notes": ["Our DFT code projects the states on free atoms' orbitals, made orthogonal by Löwdin's method, and our own script averages over energy, so counts and shares are approximate.", "A shell's centre is the mean energy of the middle 80% of its filled states, over all its element's atoms, and its marks are the means around their 10% and 90% points. Its count includes its share of the bonds, so a formally empty shell has one too.", "Energies are from the Fermi level, and states are counted down to −12 eV. A shell may have gaps between its marks, so its centre is a mean and needn't be a level. Weight in a distant band can pull a mark far out, and the centre too.", "Densities of states are of both spins, and are converged to about 5%, except beside narrow peaks and in dips. Those at the Fermi level are averaged over about 0.1 eV, so beside a steep edge they take in its tail.", "The rest of the states lies in shells that aren't named, such as most elements' outer s, or in no orbital, as between the atoms. Most metals' empty p shells aren't projected on, so their neighbours' counts and shares take in part of that weight.", "These states are calculated without spin–orbit coupling, which would split Br 4p.", "The remaining notes are on the crystal's structure and ground state.", "r²SCAN binds monovalent Cu in oxides too weakly against divalent Cu and the metal, by about 0.1 eV for each Cu atom in our test against measurement. So it makes Cu₂O unstable against CuO and Cu, though the real one is stable. r²SCAN binds monovalent Cu in halides too weakly against divalent Cu and the metal, by 0.3 to 0.5 eV for each Cu atom in our tests against measurement. So it makes the real CuCl, CuBr and CuI unstable, and halides with less Cu too stable.", "Without a U, r²SCAN+rVV10 can turn an insulating salt or complex with moments into a metal.", "r²SCAN+rVV10 can give a metal moments that are too large, or that the real one lacks, and can choose the wrong order."], "caution": "Some of these results are doubtful; see the notes after them.", "values": {"filled_shells": {"Cu 3d": {"electrons_per_atom": 9.3, "centre_eV": -2.69, "lower_mark_eV": -4.3, "upper_mark_eV": -1.0}, "C 2p": {"electrons_per_atom": 2.2, "centre_eV": -6.54, "lower_mark_eV": -10.0, "upper_mark_eV": -3.0}, "O 2p": {"electrons_per_atom": 4.7, "centre_eV": -4.49, "lower_mark_eV": -8.2, "upper_mark_eV": -2.0}, "N 2p": {"electrons_per_atom": 3.3, "centre_eV": -5.91, "lower_mark_eV": -9.5, "upper_mark_eV": -2.8}, "H 1s": {"electrons_per_atom": 0.6, "centre_eV": -7.22, "lower_mark_eV": -10.2, "upper_mark_eV": -4.4}, "Br 4p": {"electrons_per_atom": 5.6, "centre_eV": -2.13, "lower_mark_eV": -4.0, "upper_mark_eV": -1.0}}, "states_at_the_fermi_level_per_eV_per_atom": 0.12, "mean_states_per_eV_per_atom_in_ranges_from_the_fermi_level": {"−1.5 to 0 eV": 0.16, "−0.3 to 0 eV": 0.14, "0 to 0.3 eV": 0.13, "0 to 1.5 eV": 0.048}, "shares_at_the_fermi_level_percent": {"Cu 3d": 58, "Br 4p": 17, "O 2p": 9, "N 2p": 8, "C 2p": 2, "the rest": 5}, "states_at_the_fermi_level_per_eV_per_atom_of_its_element": {"Cu 3d": 0.94, "C 2p": 0.006, "O 2p": 0.072, "N 2p": 0.065, "H 1s": 0.002, "Br 4p": 0.28}}, "structure": {"cell": {"a": 5.634, "b": 6.397, "c": 9.296}, "sites": [["Cu", "2a", 0, -0.0101, 0], ["C", "2b", 0.5, 0.0899, 0.0311], ["C", "2b", 0.5, 0.1224, 0.4627], ["C", "2b", 0.5, 0.4601, 0.1633], ["C", "4c", 0.2929, 0.3609, 0.1268], ["O", "4c", 0.2994, 0.2021, 0.4387], ["N", "4c", 0.2908, 0.1759, 0.0606], ["H", "2b", 0.5, 0.3911, 0.7184], ["H", "4c", 0.129, 0.4354, 0.1535], ["Br", "2a", 0, 0.1735, 0.7534]], "relaxed_in": "r²SCAN+rVV10", "starting_structure": "a measured one from the Crystallography Open Database"}, "ground_state": {"method": "r²SCAN+rVV10", "program": "our DFT code", "energy_above_hull_meV_per_atom": 249, "magnetic_order": "ferromagnetic", "kind_of_order_is_decided_in_this_method": false}, "notes_on_the_results": {"notes": ["What a shell has below the lowest energy that is counted, as in the 2s bands of N, O and F, is left out, so its count can be short. That limit may run through a band here, so the marks and centres of H 1s may depend on it.", "Within 1.5 eV of the Fermi level the density of states, per eV and atom and averaged over about 0.1 eV, is highest (0.39) at the lower end of that range. Unaveraged, it is under 0.002, as in a gap or a very light band, from about +0.56 to +1.56 eV.", "The remaining notes are on the crystal's structure and ground state.", "Its cell's a ends 6% longer than in the measured structure from which it began, which is beyond the usual error.", "The magnetic order is undecided, since the lowest states are too close to rank with confidence.", "The ground state's Fermi level lies about 0.5 eV below a gap of about 1.0 eV, with 2 holes between them for every 28 atoms."]}, "run_times": {"this_property": ["Our DFT code, r²SCAN+rVV10 single point with density of states (28 atoms, 168 k-points, 924-point k-mesh for the density of states, spin-polarised): 4.0 min on 16 vCPUs (AMD EPYC)."]}}